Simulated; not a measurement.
{"formula": "RbKSr2Bi2", "space_group": "P4mm", "property": "refractive index and optical absorption", "method": {"name": "r²SCAN+rVV10 by independent particles, moved to HSE06's gap, without excitons, local fields, phonons or spin–orbit coupling", "program": "dft", "known_error": "In our tests on 54 crystals with direct gaps over 1.2 eV, it missed the refractive index measured below the gap by 3% on average, while Abbe numbers were about a quarter too high, and absorption near the edge was often only half the measured."}, "notes": ["If p, d or f levels of Bi form a band edge, spin–orbit coupling mixes them, which can brighten a weak or forbidden transition, though not one that parity forbids, and can shrink the spread between polarisations.", "The onsets share the error of HSE06's gap. In our tests on 56 compounds of Tl, Pb or Bi, HSE06 without spin–orbit coupling missed the measured gap by 0.5 eV on average, and was usually too wide.", "The remaining notes are on the crystal's structure and ground state.", "Without spin–orbit coupling, the gap in r²SCAN+rVV10 of a compound of Pb, Bi or Po can be far wider than the real one, as it is in PbTe and Bi₂Te₃.", "With spin–orbit coupling a gap in r²SCAN+rVV10 is usually too narrow, so it needn't be nearer the real one than the gap without."], "caution": "Some of these results are doubtful; see the notes after them.", "values": {"refractive_index_at_long_wavelengths": 2.6, "electronic_permittivity": 6.74, "refractive_index_at_589_nm": 3.26, "refractive_index_at_589_nm_by_polarisation": {"across c": 3.25, "along c": 3.31}, "birefringence_at_long_wavelengths": 0.052, "birefringence_at_589_nm": 0.063, "abbe_number": null, "onset_of_direct_absorption_at_1_per_μm_eV": 1.55, "onset_above_band_gap_eV": 0.35, "onset_of_direct_absorption_at_10_per_μm_eV": 2.11, "direct_absorption_at_589_nm_per_μm": 9.8, "efficiency_of_an_ideal_solar_cell_0.5_μm_thick_by_direct_absorption_percent": 22.4}, "structure": {"cell": {"a": 5.665, "c": 8.601}, "sites": [["Rb", "1a", 0, 0, 0], ["K", "1b", 0.5, 0.5, 0.257], ["Sr", "2c", 0.5, 0, 0.6306], ["Bi", "1a", 0, 0, 0.4213], ["Bi", "1b", 0.5, 0.5, 0.8425]], "relaxed_in": "r²SCAN+rVV10", "starting_structure": "a calculated one from the Open Quantum Materials Database"}, "ground_state": {"method": "r²SCAN+rVV10", "program": "dft", "energy_above_hull_meV_per_atom": 44, "magnetic_order": "none"}, "notes_on_the_results": {"notes": ["Every transition is moved up by 0.13 eV, which makes the least direct gap 1.27 eV, as in HSE06. The band gap in HSE06 is 1.21 eV, and without phonons nothing is absorbed between the two.", "The transition across r²SCAN+rVV10's least direct gap, at Γ, is weak: its Kane energy 2|p|²/m is 0.02 eV, as a mean over polarisations (0.04 across c and 0.00 along c). That is summed over the 2 transitions within about 0.03 eV of the lowest. The first transition at that point whose mean Kane energy is 1 eV or more lies 0.25 eV higher.", "Some polarisation reaches 1 per μm at 1.54 eV, and at 1.79 eV all of them do, a spread of 0.25 eV. By axis, it is first reached at 1.54 eV across c and 1.79 eV along c.", "Up to 8 eV, the mean ε₂, smoothed by 0.1 eV, has peaks of 14 at 3.3 eV and 2.5 at 6.7 eV.", "Light of 589 nm lies above the direct gap, so the index there is the real part of a complex one, which we haven't tested and which can change fast with the wavelength. The mean index rises by 0.2052 from 656 to 486 nm, for an Abbe number of 11.0, which doesn't count, since the crystal absorbs at or near those wavelengths.", "Sunlight (AM1.5G) offers 39.7 mA/cm² above the band gap of 1.21 eV, of which a film 500 nm thick on a mirror, with no reflection at its front, absorbs 27.0 by direct transitions. With only the radiative loss of a perfect absorber with that gap, a film's efficiency would be 22.4%.", "Spin–orbit coupling, which is left out, narrows the least direct gap by 0.44 eV, and may move the onsets by as much. The absorption at 589 nm could then be much stronger. A solar cell's efficiency could be far from this one."]}, "run_times": {"this_property": ["HSE06 single point (6 atoms, 64 k-points): 15 s on 16 vCPUs (Intel Xeon).", "r²SCAN+rVV10 single point with independent-particle optics (6 atoms, 64 k-points, 90 bands, k·p interpolation between the k-points): 34 s on 4 vCPUs (Intel Xeon).", "r²SCAN+rVV10 single point with independent-particle optics (6 atoms, 64 k-points, 1 k-point for the optics, 22 empty bands): 20 s on 4 vCPUs (Intel Xeon).", "Together these used 7.6 vCPU-minutes."]}}